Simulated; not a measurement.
{"formula": "PrAl3(BO3)4", "space_group": "C2/c", "property": "surface energy and band edges", "of": {"face": "(0 0 1)", "terminations": ["O, with O at 0.16 Å and Al at 0.50 Å beneath it as cut", "O, with O at 0.75 Å and B at 0.93 Å beneath it as cut"]}, "method": {"name": "r²SCAN on a slab, with HSE06 for the band edges that are marked so", "program": "our DFT code", "known_error": "In our tests on ten faces, ionisation energies were on average 0.4 eV off in HSE06 and 0.8 in r²SCAN, and up to 1.1 and 1.7 too low (MgO), and seven faces' affinities 0.3 and 0.4 eV off on average, and up to 0.9 and 1.2; the surface energy is untested."}, "notes": ["The band edges are the crystal's own, and leave out the face's states in the gap, which either side may hold.", "The cut breaks 8.8 Al–O (1.84 to 1.95 Å) and 2.9 Pr–O (2.44 Å) bonds per nm², for the two new faces together.", "The slab's two sides differ, so its energy and stress are their means, and any pair of numbers is in the order of the terminations.", "The band edges leave out the 4f levels of Pr, which may really lie in the gap and set the ionisation energy or the affinity.", "The slab is bare and stoichiometric. A learned potential (PET-OMat) chose its cut and starting positions, from which r²SCAN relaxed it, with its middle held. A reconstruction may have been missed.", "The remaining notes are on the crystal's structure and ground state.", "Pr is calculated as trivalent, with its 4f electrons held in the core, so their moment and levels are left out. Its PAW file is pslibrary's, regenerated with an added f projector that was set by agreement with VASP.", "Pr's filled 4f level can really lie above the anions' bands, and narrow the gap greatly.", "The gap in r²SCAN is usually too narrow, unless a real 4f level lies inside it."], "values": {"mean_surface_energy_J_per_m2": 1.0, "ionisation_energy_eV": [7.8, 7.39], "electron_affinity_eV": [2.16, 1.75], "ionisation_energy_hse06_eV": [8.66, 8.24], "electron_affinity_hse06_eV": [1.84, 1.41], "filled_surface_states_above_valence_top_eV": 0.89, "mean_tensile_surface_stress_averaged_over_directions_N_per_m": 3.0, "outer_atoms_move_out_from_slab_middle_A": [{"O": -0.09}, {"O": -0.01}]}, "structure": {"cell": {"a": 7.282, "b": 9.377, "c": 11.157, "beta": 103.49}, "sites": [["Pr", "4e", 0, 0.0379, 0.25], ["Al", "4e", 0, 0.5899, 0.25], ["Al", "8f", 0.0556, 0.251, 0.5286], ["B", "8f", 0.1925, 0.3159, 0.2222], ["B", "8f", 0.2478, 0.4709, 0.9938], ["O", "8f", 0.0614, 0.2454, 0.1365], ["O", "8f", 0.0941, 0.3982, 0.9252], ["O", "8f", 0.0964, 0.0999, 0.9402], ["O", "8f", 0.1604, 0.2622, 0.7055], ["O", "8f", 0.1861, 0.4584, 0.2432], ["O", "8f", 0.2489, 0.1189, 0.4958]], "relaxed_in": "r²SCAN", "starting_structure": "a calculated one from the Materials Project", "slab": {"atoms": 80, "thickness_A": 21.7, "surface_cell": {"a": 5.94, "b": 5.94, "gamma": 104.3}}}, "ground_state": {"method": "r²SCAN", "program": "our DFT code", "energy_above_hull_meV_per_atom": 0, "magnetic_order_without_4f_moments": "none"}, "run_times": {"this_property": ["The learned potential PET-OMat, first guess at the structure, which DFT may not use (40 atoms): 13 s on 4 vCPUs (Intel Xeon).", "The learned potential PET-OMat, screening and relaxations of candidate slabs, 5 runs: from 13 s (at most 128 atoms) to 18 min (at most 128 atoms, 11 faces) on 16 vCPUs (AMD EPYC), summing to 37 min.", "Our DFT code, r²SCAN relaxation in a fixed cell, 8 runs (cell with vacuum): from 22 s (80 atoms, 6 k-points, 6 steps) to 94 s (320 atoms, 2 k-points, 9 steps) on 16 vCPUs, summing to 6.7 min.", "Our DFT code, r²SCAN single point, 16 runs: from 9 s (40 atoms, 48 k-points) to 2.4 min (320 atoms, 6 k-points, cell with vacuum) on 16 vCPUs, summing to 9.5 min.", "Our DFT code, r²SCAN single point with band energies, 4 runs (cell with vacuum): from 52 s (120 atoms, 8 k-points, bands at 22 k-points) to 6.0 min (320 atoms, 6 k-points, bands at 12 k-points) on 16 vCPUs, summing to 9.8 min.", "Our DFT code, r²SCAN single point with band energies, 2 runs (40 atoms, bands at 1 k-point): 26 s (18 k-points) and 35 s (30 k-points) on 4 vCPUs (Intel Xeon).", "Our DFT code, HSE06 single point, 4 runs: from 54 s (40 atoms, 18 k-points) to 53 min (80 atoms, 6 k-points, cell with vacuum) on 16 vCPUs, summing to 88 min.", "Our DFT code, HSE06 single point (200 atoms, 2 k-points, cell with vacuum): 4.1 h on 32 vCPUs (Intel Xeon).", "Together these used 171 vCPU-hours.", "These runs were for 4 cuts of its faces together."]}}